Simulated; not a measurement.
{"material": "amorphous Hf₅₉Zr₂₁Y₂₀ oxide", "family": "amorphous high-κ oxides", "design": {"base": "Hf", "second": "Zr", "second_percent": 21, "third": "Y", "third_percent": 20, "fourth": null, "fourth_percent": 0, "nitrogen": 0}, "nominal_atomic_percent": {"Hf": 20.34, "O": 65.52, "Y": 6.9, "Zr": 7.24}, "method": "One cell of this glass, which learned potentials quenched from the melt and DFT then relaxed. One cell's values scatter about the glass's. Springs kept the hot anions from pairing. So fast a quench leaves more disorder than a real glass has, and the composition may really crystallise or unmix. VASP then calculated the cells in r²SCAN+rVV10 at one k-point, without spin. A cell counts as relaxed if no force is over 0.15 eV/Å. A learned potential proposes how the ions follow a strain or a field, and directions in which it slides are pinned. That can leave one cell's modulus a fifth too high. The moduli are Voigt's averages, an upper bound. Neighbours are counted within 1.32 times the cation's usual distance to its three nearest anions, and their means are over the cations. The mean bond length averages each kind of bond's median. The formation energy is from the elements' crystals and molecules, whose runs had their own cutoff and k-meshes, with no correction. The electrons' responses are plain r²SCAN's. The spectrum is of independent electrons on a finer mesh, with the empty bands raised by HSE06's shift. Tauc's line is fitted where α is 30,000 to 200,000 per cm, and no gap is given where it ends well below the cells' lowest transitions. The index is at 633 nm, from ε∞ in a finite field, with that spectrum's dispersion.", "check_against_measurements": {"summary": "Against measurements on dense films and bulk glasses of oxides and oxynitrides, this method's mean error, and its root-mean-square error in a change, were: density 1% low and 5% (45 cases); Young's modulus 18% low and 21% (29 cases); index 1% high and 3% (34 cases); dielectric constant κ 3% low and 37% (76 cases); Tauc gap 13% low and 23% (31 cases, and 1 with no value). Over amorphous materials of all sorts, they were 1% high and 2% for 50 bond lengths, and 1% high and 13% for 53 coordination numbers. No formation energy or thermal conductivity was compared.", "properties": {"density": {"bar": "met", "least_change_taken_as_resolved": "12%"}, "Young's modulus": {"bar": "missed, with an error in a change of 21% (23% among films), against a bar of 11% and 64% for predicting no change", "least_change_taken_as_resolved": "26%"}, "refractive index": {"bar": "missed, with an error in a change of 4.1% among films, against a bar of 3.5% and 19% for predicting no change", "least_change_taken_as_resolved": "7%"}, "dielectric constant κ": {"bar": "missed, with an error in a change of 37% (45% among films), against a bar of 15% and 90% for predicting no change", "least_change_taken_as_resolved": "57%"}, "Tauc gap": {"bar": "missed, with an error in a change of 23%, against a bar of 9% and 39% for predicting no change", "least_change_taken_as_resolved": "26%"}, "mean bond length": {"bar": "missed, with an error in a change of 2.7% among films, against a bar of 2% and 22% for predicting no change", "least_change_taken_as_resolved": "4%"}, "mean coordination number": {"bar": "missed, with an error in a change of 13% (15% among films), against a bar of 10% and 69% for predicting no change", "least_change_taken_as_resolved": "17%"}}}, "atoms_in_the_cell": {"Hf": 20, "O": 66, "Y": 8, "Zr": 7}, "density_g_per_cm3": 7.742, "youngs_modulus_gpa": 146.683, "mean_coordination": 6.514, "mean_bond_length_angstrom": 2.157, "formation_energy_ev_per_atom": -3.755, "bulk_modulus_gpa": 135.113, "shear_modulus_gpa": 55.601, "failures": [], "structure_from_the_learned_potential": {"cubic_cell_side_angstrom": 10.886, "positions_angstrom": {"Hf": [[4.412, 2.819, 7.702], [2.673, 2.384, 0.244], [4.581, 5.394, 0.862], [4.689, 10.539, 6.37], [8.874, 0.65, 2.407], [7.209, 5.522, 9.235], [6.802, 3.037, 1.204], [0.911, 1.921, 3.188], [4.897, 7.733, 8.778], [7.356, 1.549, 8.633], [1.625, 0.786, 6.037], [4.048, 6.873, 4.114], [9.18, 8.372, 3.156], [2.116, 8.344, 6.863], [10.446, 0.36, 8.472], [6.537, 4.667, 6.279], [0.086, 10.212, 0.469], [9.612, 4.006, 4.066], [6.034, 10.763, 3.395], [5.55, 0.257, 0.233]], "O": [[8.952, 7.071, 8.782], [9.8, 2.015, 4.17], [4.638, 5.884, 9.742], [10.774, 1.008, 1.65], [2.663, 9.894, 5.618], [1.122, 10.181, 7.614], [4.69, 9.087, 10.344], [8.073, 7.174, 1.902], [7.406, 1.369, 3.726], [10.581, 4.898, 5.64], [4.71, 8.767, 4.894], [7.734, 4.362, 4.694], [6.082, 6.353, 7.509], [2.869, 7.809, 2.849], [5.472, 1.635, 1.93], [0.084, 1.714, 7.002], [0.275, 7.583, 7.19], [9.796, 9.605, 9.594], [7.176, 10.695, 1.524], [8.629, 2.36, 1.304], [8.615, 6.924, 4.61], [9.202, 10.27, 4.145], [6.103, 9.032, 7.567], [6.348, 2.044, 10.379], [3.646, 3.308, 9.556], [5.651, 1.099, 7.615], [2.588, 1.587, 2.189], [1.237, 3.637, 10.552], [8.847, 4.481, 9.778], [1.632, 9.624, 1.54], [2.646, 6.889, 5.606], [6.77, 7.572, 9.869], [1.056, 0.207, 4.193], [5.908, 4.21, 2.644], [1.115, 8.52, 10.397], [0.328, 3.854, 2.784], [3.724, 0.784, 10.449], [5.007, 3.444, 5.828], [3.303, 1.196, 7.043], [10.817, 6.33, 0.334], [6.287, 3.744, 8.23], [5.321, 6.748, 2.21], [8.73, 4.698, 2.385], [8.558, 8.445, 6.712], [2.718, 7.167, 8.533], [8.371, 5.17, 7.252], [3.768, 3.665, 1.301], [7.016, 10.602, 9.683], [9.426, 9.652, 1.566], [5.912, 6.185, 4.84], [3.388, 4.98, 3.882], [4.782, 9.97, 1.956], [4.404, 0.648, 4.413], [2.685, 6.095, 0.478], [3.724, 9.294, 7.809], [6.513, 4.828, 0.206], [9.346, 1.895, 9.228], [0.529, 5.325, 8.594], [6.631, 10.581, 5.481], [0.058, 7.542, 2.896], [2.896, 4.3, 7.402], [8.573, 0.005, 7.541], [6.988, 8.892, 3.405], [8.129, 2.443, 6.75], [2.014, 2.576, 4.863], [0.984, 0.588, 10.021]], "Y": [[2.906, 10.024, 3.302], [10.162, 4.209, 0.669], [9.872, 3.632, 7.931], [1.961, 4.734, 5.507], [6.737, 8.201, 5.545], [6.424, 8.401, 1.188], [4.224, 2.875, 3.508], [2.704, 9.973, 9.628]], "Zr": [[7.158, 5.773, 3.131], [1.431, 7.467, 1.44], [2.512, 5.078, 9.282], [7.933, 9.019, 8.609], [8.373, 0.818, 5.518], [10.846, 7.127, 9.388], [9.501, 6.699, 6.502]]}}, "structure_relaxed_by_dft": {"cubic_cell_side_angstrom": 10.862, "positions_angstrom": {"Hf": [[4.409, 2.819, 7.652], [2.709, 2.327, 0.216], [4.642, 5.345, 0.875], [4.648, 10.53, 6.405], [8.862, 0.583, 2.387], [7.177, 5.6, 9.205], [6.856, 3.058, 1.31], [0.914, 1.895, 3.163], [4.912, 7.744, 8.743], [7.325, 1.646, 8.614], [1.605, 0.77, 6.011], [4.008, 6.874, 4.131], [9.156, 8.342, 3.185], [2.058, 8.364, 6.95], [10.456, 0.476, 8.483], [6.544, 4.659, 6.253], [0.03, 10.085, 0.418], [9.569, 3.966, 4.026], [5.987, 10.765, 3.398], [5.586, 0.324, 0.238]], "O": [[8.859, 7.186, 8.663], [9.795, 1.995, 4.174], [4.764, 5.865, 9.721], [10.776, 0.904, 1.646], [2.676, 9.867, 5.658], [0.887, 10.165, 7.416], [4.756, 9.017, 10.394], [8.077, 7.126, 1.914], [7.408, 1.383, 3.673], [10.513, 4.876, 5.615], [4.693, 8.785, 4.814], [7.711, 4.373, 4.667], [6.089, 6.38, 7.484], [2.833, 7.76, 2.837], [5.475, 1.651, 1.954], [0.15, 1.835, 7.019], [0.288, 7.455, 7.276], [9.633, 9.83, 9.633], [7.156, 10.65, 1.508], [8.639, 2.21, 1.197], [8.561, 6.915, 4.599], [9.186, 10.245, 4.145], [6.037, 9.062, 7.517], [6.384, 2.114, 10.412], [3.679, 3.3, 9.521], [5.65, 1.133, 7.584], [2.587, 1.544, 2.162], [1.245, 3.511, 10.52], [9.063, 4.857, 9.736], [1.779, 9.511, 1.284], [2.636, 6.939, 5.645], [6.788, 7.604, 9.841], [1.069, 0.174, 4.158], [5.808, 4.25, 2.629], [0.788, 8.25, 10.363], [0.264, 3.8, 2.724], [3.744, 0.722, 10.389], [5.034, 3.425, 5.786], [3.272, 1.244, 7.008], [10.846, 6.023, 0.565], [6.322, 3.739, 8.222], [5.31, 6.746, 2.213], [8.527, 4.463, 2.306], [8.552, 8.562, 6.63], [2.841, 7.165, 8.539], [8.346, 5.216, 7.237], [3.739, 3.649, 1.288], [6.95, 10.664, 9.61], [9.376, 9.565, 1.571], [5.877, 6.179, 4.841], [3.323, 4.989, 3.902], [4.755, 9.974, 1.957], [4.354, 0.656, 4.412], [2.76, 6.087, 0.422], [3.639, 9.374, 7.923], [6.587, 4.798, 0.212], [9.312, 2.079, 9.202], [0.642, 5.198, 8.538], [6.593, 10.596, 5.468], [0.091, 7.568, 2.95], [3.033, 4.391, 7.364], [8.564, 0.119, 7.533], [6.995, 8.903, 3.392], [8.104, 2.506, 6.674], [1.978, 2.592, 4.824], [1.014, 0.492, 9.997]], "Y": [[2.893, 9.969, 3.266], [10.135, 3.89, 0.617], [9.878, 3.668, 7.78], [1.932, 4.77, 5.547], [6.699, 8.209, 5.513], [6.411, 8.399, 1.187], [4.164, 2.878, 3.51], [2.744, 9.733, 9.942]], "Zr": [[7.123, 5.766, 3.121], [1.403, 7.333, 1.432], [2.606, 5.082, 9.257], [7.924, 9.129, 8.545], [8.338, 0.822, 5.497], [10.556, 6.654, 9.558], [9.466, 6.78, 6.508]]}}, "run_times": ["melt and quench on the learned potential PET-MAD-S 1.6 (with VASP's single points, to correct its pressure), 6 runs (96 to 104 atoms): 6,639 to 10,808 s each on 4 vCPUs (AMD EPYC).", "r²SCAN+rVV10 relaxation in VASP, 6 runs (96 to 104 atoms): 449 to 861 s each on 16 vCPUs (AMD EPYC).", "r²SCAN response to a field in VASP, 4 runs (96 to 104 atoms): 1,486 to 2,405 s each on 16 vCPUs (AMD EPYC).", "r²SCAN+rVV10 force constants in VASP, 4 runs (96 to 104 atoms): 813 to 1,721 s each on 16 vCPUs (AMD EPYC).", "r²SCAN+rVV10 elastic constants in VASP, 6 runs (96 to 104 atoms): 958 to 1,229 s each on 16 vCPUs (AMD EPYC).", "HSE06 levels in VASP, 4 runs (96 to 104 atoms): 219 to 422 s each on 16 vCPUs (AMD EPYC, Intel Xeon).", "r²SCAN optical spectrum in VASP, 4 runs (96 to 104 atoms): 571 to 1,745 s each on 16 vCPUs (AMD EPYC, Intel Xeon)."]}